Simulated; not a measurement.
{"formula": "Gd(IO3)3", "space_group": "P2_1/c", "property": "Bader charges", "method": {"name": "r²SCAN, with Bader's analysis of the density", "program": "our DFT code", "known_error": "In our tests on over 100 crystals, our DFT code's and VASP's mean charges of an element differed by 0.01 e in the median, and by about 0.3 e at most, in perchlorates, where our DFT code's match a calculation with all the electrons."}, "notes": ["Sites are numbered by element in the order of the structure's list, and are given only where an element's atoms differ by 0.05 e or more.", "A Bader charge is not an oxidation state: in a salt it's usually smaller, and in an alloy it also counts how the atoms share the space.", "Our own script averages the atoms' charges, and gives any maximum of the density on a bond between two like atoms of a non-metal or metalloid to those atoms.", "The values leave out spin–orbit coupling.", "The remaining notes are on the crystal's structure and ground state.", "The gap in r²SCAN is typically 20 to 30% too narrow, by our tests.", "r²SCAN can choose the wrong magnetic order, or give one to a crystal that really has none."], "caution": "The crystal's structure or ground state is in some doubt; see the notes after the results.", "structure": {"cell": {"a": 8.782, "b": 6.007, "c": 16.628, "beta": 114.61}, "sites": [["Gd", "4e", 0.1444, 0.2174, 0.102], ["I", "4e", 0.0744, 0.1858, 0.3545], ["I", "4e", 0.3574, 0.6458, 0.5216], ["I", "4e", 0.4182, 0.5964, 0.8012], ["O", "4e", 0.0579, 0.0565, 0.6924], ["O", "4e", 0.0923, 0.6081, 0.6697], ["O", "4e", 0.112, 0.1144, 0.4669], ["O", "4e", 0.1307, 0.6165, 0.4896], ["O", "4e", 0.3409, 0.588, 0.8869], ["O", "4e", 0.3429, 0.1771, 0.2557], ["O", "4e", 0.3552, 0.0733, 0.9435], ["O", "4e", 0.3653, 0.0087, 0.6352], ["O", "4e", 0.3973, 0.027, 0.1186]], "relaxed_in": "r²SCAN", "starting_structure": "a calculated one from the Materials Project"}, "values": {"mean_charges_e": {"Gd": 2.3, "I": 2.73, "O": -1.16}, "charges_of_unlike_sites_e": {"I1": 2.74, "I2": 2.75, "I3": 2.69, "O1": -1.17, "O2": -1.18, "O3": -1.17, "O4": -1.22, "O5": -1.14, "O6": -1.14, "O7": -1.12, "O8": -1.16, "O9": -1.17}, "mean_basin_volumes_Å3": {"Gd": 14.2, "I": 16.4, "O": 15.1}}, "ground_state": {"method": "r²SCAN", "program": "our DFT code", "energy_above_hull_meV_per_atom": 0, "magnetic_order": "ferromagnetic", "kind_of_order_is_decided_in_this_method": false}, "notes_on_the_results": {"notes": ["The remaining notes are on the crystal's structure and ground state.", "The magnetic order is undecided, since the lowest states are too close to rank with confidence."]}, "run_times": {"this_property": ["Our DFT code, r²SCAN single point with Bader charges (52 atoms, 48 k-points, spin-polarised): 2.1 min on 16 vCPUs (AMD EPYC)."]}}